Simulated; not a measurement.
{"formula": "Ag2PaBr8", "space_group": "C2/m", "property": "relaxed structure and formation energy", "method": {"name": "r²SCAN+rVV10", "program": "dft", "known_error": "On compounds of Pa to Cm in our tests, with or without rVV10, it missed over 50 measured formation enthalpies by 0.07 to 0.08 eV per atom and 147 volumes by 2.2% on average. Its competing phases and elements may have used any of our builds. Put on one zero, their energies agreed within 0.13 meV per atom in nine of ten, but about one magnetic run in fifty ended in another state."}, "notes": ["The values with spin–orbit coupling rest on a further run, with no atom moved. All the others leave it out. With Pa to Cm we haven't tested the coupling's effect on the formation energy against measurement, and it can differ much between functionals and between programs.", "The hull is built from a list of measured and predicted phases of these elements, in the same method. Most of those were relaxed by a learned potential and then loosely by DFT, which in a few left the potential's cell as it was.", "In our tests the cohesive energies of 22 transition metals missed by 0.4 eV per atom on average, and a compound carries its elements' errors in proportion.", "In our tests the cohesive energies of Th to Cm missed by up to 1 eV per atom.", "The states at the Fermi level are averaged over about 0.1 eV.", "A label such as Br1 counts that element's sites, in the structure's order.", "Our list of phases has no other structure of this formula, so none was compared.", "Few compounds of Pa have been made, so a missing competing phase is likelier than usual.", "Protactinium has no stable isotope, so this crystal is radioactive."], "caution": "Some of these results are doubtful; see the notes after them.", "values": {"formation_energy_eV_per_atom": -0.977, "energy_above_hull_meV_per_atom": 54, "cohesive_energy_eV_per_atom": 3.26, "band_gap_eV": 0.0, "states_at_fermi_level_per_eV_per_atom": 0.17, "unenhanced_sommerfeld_coefficient_mJ_per_K2_per_mol_of_atoms": 0.39, "density_g_per_cm3": 4.98, "volume_Å3_per_atom": 32.92, "magnetic_order": "none", "formation_energy_with_spin_orbit_eV_per_atom": -0.983, "band_gap_with_spin_orbit_eV": 0.0, "states_at_fermi_level_with_spin_orbit_per_eV_per_atom": 0.17, "dimensions_of_bonding": 1, "is_polar": false, "nearest_neighbours_Å": {"Ag–Br": 2.56, "Pa–Br": 2.7}, "neighbours": {"Ag": "7 Br (3 at 2.56 to 2.69 and 4 at 3.10 to 3.44 Å) [distorted AgBr₇ pentagonal bipyramid]", "Pa": "6 Br (4 at 2.70 and 2 at 2.74 Å) [PaBr₆ octahedron]", "Br1": "1 Ag at 2.69 Å and 1 Pa at 2.74 Å", "Br2": "2 Ag at 2.56 and 2.65 Å (89° apart) and 1 Br at 3.02 Å", "Br3": "1 Pa at 2.70 Å and 2 Ag at 3.10 and 3.44 Å"}, "shortest_distances_of_other_pairs_Å": {"Ag–Pa": 3.58, "Ag–Ag": 3.63}, "lowest_mixture_of_other_formulas": [{"formula": "AgPaBr6", "space_group": "C2/m", "share_of_atoms": 0.727, "formation_energy_eV_per_atom": -1.302, "structure_is_from": "Alexandria"}, {"formula": "Ag3Br4", "space_group": "C2/m", "share_of_atoms": 0.212, "formation_energy_eV_per_atom": -0.397, "structure_is_by_analogy": true}, {"formula": "Br2", "share_of_atoms": 0.061}], "energy_above_that_mixture_meV_per_atom": 54}, "structure": {"cell": {"a": 10.78, "b": 10.244, "c": 6.578, "beta": 94.42}, "sites": [["Ag", "4i", 0.3334, 0, 1.0255], ["Pa", "2a", 0, 0, 0], ["Br", "4i", 0.1754, 0, 0.3235], ["Br", "4i", 0.4648, 0, 0.7181], ["Br", "8j", 0.1328, 0.182, 0.8134]], "relaxed_in": "r²SCAN+rVV10", "before_relaxation": {"source": "a calculated one from the Alexandria database", "space_group": "C2/m", "cell": {"a": 11.557, "b": 11.8, "c": 6.222, "beta": 92.59}, "sites": [["Ag", "4i", 0.2669, 0, 0.7506], ["Pa", "2a", 0, 0, 0], ["Br", "4i", 0.1888, 0, 0.2733], ["Br", "4i", 0.4874, 0, 0.7479], ["Br", "8j", 0.1063, 0.1694, 0.7793]]}}, "notes_on_the_results": {"notes": ["DFT reaches this structure both by itself and after a learned potential has taken the relaxation's first steps. No distortion of lower symmetry was looked for, except any that an order of spins or orbitals brings, so the crystal may be unstable against one.", "The crystal's relaxation moved far from the starting structure.", "Through its 7 Br, Ag shares a face with 1 Pa, edges with 3 Ag, and corners with 2 Pa. Through its 6 Br, Pa shares faces with 2 Ag, and corners with 4 Ag.", "The strongest bonds, judged by their lengths, form chains, and the shortest contact between those is Br–Br at 3.02 Å.", "The formation energy is relative to fcc Ag, tetragonal Pa and solid Br₂.", "No lower state came from starting with parallel or opposed spins.", "Its Fermi level lies about 0.4 eV below a gap of about 0.7 eV, with 1 hole between them for every 11 atoms.", "By the formula's charges, there are holes on its Ag or its anions, which r²SCAN+rVV10 may spread too far. So the real crystal may have moments or a gap, as most other salts with such holes do in our calculations."]}, "run_times": {"relaxation_and_ground_state": ["The learned potential PET-MAD, first guess at the structure, which DFT may not use (11 atoms): 17 s on 4 vCPUs (AMD EPYC).", "r²SCAN+rVV10 single point, 5 runs (11 atoms): from 13 s (48 k-points, light settings) to 24 s (24 k-points, spin-polarised) on 4 vCPUs (Intel Xeon), summing to 90 s.", "r²SCAN+rVV10 single point, 7 runs (spin-polarised, light settings): from 9 s (11 atoms, 48 k-points) to 23 s (22 atoms, 3×3×3 k-mesh) on 16 vCPUs (Intel Xeon), summing to 1.9 min.", "r²SCAN+rVV10 relaxation, 5 runs (11 atoms): from 17 s (48 k-points, 7 steps) to 69 s (120 k-points, 17 steps) on 16 vCPUs (Intel Xeon), summing to 2.7 min.", "r²SCAN+rVV10 single point with band energies (11 atoms, 120 k-points, bands at 204 k-points): 17 s on 16 vCPUs (Intel Xeon).", "r²SCAN+rVV10 single point with density of states (11 atoms, 54 k-points, 432-point k-mesh for the density of states): 18 s on 16 vCPUs (Intel Xeon).", "r²SCAN+rVV10+SOC single point with density of states (11 atoms, 54 k-points, 432-point k-mesh for the density of states): 40 s on 16 vCPUs (Intel Xeon).", "Together these used 1.7 vCPU-hours."]}}